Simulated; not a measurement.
{"material": "amorphous La₆₂Si₂₃Hf₉Al₆ oxide", "nominal_atomic_percent": {"Al": 2.26, "Hf": 3.38, "La": 23.31, "O": 62.41, "Si": 8.65}, "how_its_cells_were_made": "The learned potential PET-MAD-S 1.6 cooled 6 melts of about 102 atoms (starting temperature 3400 to 4400 K) at 75 to 97 K/ps, with its pressure corrected to DFT's, to 45% of their starting temperature, and then to 300 K in a few ps. VASP, in r²SCAN+rVV10 without spin, then relaxed each glass's atoms and volume at 0 K. Springs kept the hot anions from pairing. So fast a quench leaves more disorder than a real glass has, and the composition may really crystallise or unmix.", "cell": "Number 3 of 6. One cell's values scatter about the glass's.", "atoms_in_the_cell": {"Al": 2, "Hf": 3, "La": 24, "O": 63, "Si": 9}, "structure": {"method": "A learned potential's quench, last relaxed in r²SCAN+rVV10 by our DFT code.", "cubic_cell_side_angstrom": 11.474, "positions_angstrom": {"Al": [[9.22, 7.57, 4.26], [9.58, 2.12, 10.63]], "Hf": [[0.82, 7.11, 3.02], [6.9, 5.99, 2.96], [4.5, 1.74, 8.6]], "La": [[0.65, 10.36, 1.24], [10.61, 10.81, 5.17], [9.26, 7.97, 0.07], [3.68, 0.65, 0.95], [7.49, 3.8, 8.71], [5.76, 3.8, 0.3], [8.5, 2.44, 2.77], [0.58, 3.59, 8.32], [3.88, 9.59, 9.42], [7.12, 9.59, 3.2], [7.32, 7.42, 6.99], [1.2, 0.37, 9.52], [6.63, 11.29, 6.42], [4.56, 7.9, 1.02], [1.07, 3.33, 0.6], [1.16, 6.88, 11.03], [6.76, 11.45, 10.62], [3.93, 5.86, 8.64], [2.95, 1.33, 5.63], [4.37, 7.59, 5.04], [3.42, 4.42, 2.91], [5.68, 4.0, 5.74], [11.29, 7.24, 7.64], [9.41, 4.76, 5.62]], "O": [[7.05, 0.91, 4.17], [1.43, 0.99, 0.46], [9.08, 9.35, 4.43], [9.97, 0.0, 2.44], [0.52, 9.53, 6.65], [10.42, 5.0, 7.71], [4.58, 2.13, 3.87], [8.41, 7.49, 2.49], [8.75, 3.71, 10.72], [10.19, 3.41, 1.3], [0.08, 8.04, 1.39], [6.1, 9.19, 5.69], [8.57, 2.5, 6.94], [8.75, 1.19, 0.41], [7.49, 5.07, 6.92], [5.97, 2.09, 10.13], [8.79, 1.34, 9.22], [7.93, 10.28, 1.05], [0.61, 3.9, 5.53], [7.7, 6.69, 4.73], [5.16, 11.13, 2.91], [3.42, 7.35, 10.51], [1.85, 5.47, 7.19], [0.72, 1.24, 4.88], [10.64, 6.51, 3.9], [8.15, 7.14, 9.37], [3.59, 3.09, 0.94], [2.62, 10.88, 7.58], [10.99, 1.33, 7.66], [2.03, 6.09, 4.58], [1.84, 9.89, 10.75], [1.27, 3.12, 3.09], [3.47, 0.69, 10.03], [5.22, 5.6, 1.57], [5.06, 6.26, 6.72], [7.91, 4.77, 1.42], [6.74, 7.72, 0.01], [4.97, 10.18, 11.46], [1.71, 5.81, 1.77], [2.42, 10.99, 2.82], [0.65, 9.26, 3.78], [2.83, 8.31, 3.01], [5.03, 3.7, 8.24], [10.17, 5.82, 0.19], [5.67, 11.27, 8.59], [1.61, 4.74, 10.12], [5.72, 7.83, 3.04], [3.17, 3.86, 5.43], [9.6, 7.37, 6.18], [7.48, 4.15, 3.98], [11.25, 2.33, 10.27], [5.12, 5.51, 4.12], [5.69, 7.91, 8.97], [10.2, 2.81, 4.24], [2.57, 2.12, 7.9], [11.0, 7.84, 9.77], [6.1, 5.53, 10.03], [2.81, 9.87, 5.23], [6.2, 1.8, 1.79], [2.78, 8.25, 7.36], [10.2, 10.52, 11.38], [8.93, 11.34, 6.94], [5.05, 1.53, 6.62]], "Si": [[2.23, 9.67, 3.69], [9.38, 1.27, 7.66], [1.95, 4.89, 5.69], [9.3, 4.56, 0.57], [5.71, 1.13, 3.23], [6.66, 7.08, 10.0], [9.26, 11.22, 1.02], [0.33, 2.72, 4.33], [2.12, 9.59, 6.76]]}}, "density": {"method": "The volume that VASP's r²SCAN+rVV10 gave after the learned potential's quench.", "known_error": "It was 4% from the measured density (root mean square) in 45 oxide glasses and dense films.", "g_per_cm3": 5.7}, "thermal_conductivity": {"method": "Calculated by the harmonic theory of Allen and Feldman, in r²SCAN+rVV10 without spin, by our plane-wave PAW DFT code. That relaxed the cell's atoms again at its volume, to 0.003 eV/Å, and found its force constants by perturbation theory, at 500 eV and Γ. They were interpolated to 4×4×4 wavevectors, with the long-ranged forces of the Born charges. A mode's diffusivity sums its couplings to the others by the heat flux, and we gave that sum's delta function a Gaussian's standard deviation of 0.96 meV, which is four spacings of the lower half of the modes. The modes have Bose–Einstein statistics, and the structure is frozen at every temperature. Anharmonicity, the long free paths of sound waves, any electrons' heat and a film's interfaces are left out.", "known_error": "It usually reads low, and it failed its check on films. For about 55 bulk oxide glasses at room temperature, it gave a median 0.8 of the measured value, and 0.65 to 1.1 for eight in ten. About a quarter of those were measured as diffusivities, which we multiplied by our own heat capacities. For 19 oxide and nitride films the median was 0.8 too, but that range was 0.5 to 1.6, and it predicted the changes between one laboratory's films no better than assuming none. In–Zn and In–Ga–Zn oxides read 0.45 to 0.75, and no oxide of Hf or Zr could be checked. Other temperatures are nearly unchecked, and the cold values can be much lower still, as Si₃N₄'s was at 100 K.", "at_300_k_w_per_m_k": 0.683, "along_x_y_and_z_at_300_k_w_per_m_k": [0.662, 0.65, 0.738], "by_temperature_w_per_m_k": {"100 K": 0.388, "150 K": 0.508, "200 K": 0.59, "250 K": 0.645, "300 K": 0.683, "400 K": 0.73, "500 K": 0.755, "600 K": 0.77}}, "dielectric_response": {"method": "Perturbation theory in r²SCAN+rVV10 by our DFT code, on a shifted 2×2×2 mesh, with the ions' part from the harmonic modes at Γ. One soft mode can dominate that part in a cell.", "known_error": "These weren't themselves checked against measurements. In 356 oxide cells both constants were a median 2% above those of a method in VASP, whose static constant erred by about 25% against measured oxides. That one was 1.6 to 1.8 times too high for five of nine films with much La or Zr, and only 0.4 to 0.6 of the four highest measured constants, those of Nb₂O₅, SrTa₂O₆, LaLuO₃ and a bismuth borate.", "electronic_dielectric_constant": 3.74, "static_dielectric_constant": 18.2, "mean_born_charges_e": {"Al": 2.85, "Hf": 4.6, "La": 4.05, "O": -2.3, "Si": 3.09}}, "run_times": ["r²SCAN+rVV10 relaxation, perturbation theory with a field and Allen–Feldman sums in our DFT code (101 atoms): 783 s on 16 vCPUs (AMD EPYC)."]}